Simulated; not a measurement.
{"fragment": "AlH(N(CH3)2)", "formula": "AlC2H7N", "face": "RhAl(110)", "about": "Part of a network of reactions for the thermal atomic layer deposition of RhAl on itself. The slab was cut from the crystal at rev-vdW-DF2's lattice (a = 2.990 Å), and is 6.4 Å thick, with its lowest 50% of atoms held and Al and Rh outermost. In rev-vdW-DF2 it had the lowest surface energy of 8 endings of 5 low-index faces that aren't polar, each in its smallest cell, at chemical potentials midway between those of the film's equilibria with its two neighbouring solids. In rev-vdW-DF2's tests of this slab with Cl, CO and an adatom, a finer k-mesh than the energies' moved an energy of adsorption by up to 0.04 eV (2.3%), a wider cell (where the site was the same) by 0.009 eV (0.5%), and more held layers by 0.06 eV (3.7%), where the percentages are of those energies' mean size.", "method": "Plane-wave PAW DFT. rev-vdW-DF2 made the structures and vibrations, from starts that learned potentials proposed, and r²SCAN+rVV10, optB88-vdW and RPBE are single points on those structures. optB88-vdW is close kin to rev-vdW-DF2, so their agreement shows little, and RPBE has no dispersion, so it binds large fragments too weakly. A star marks what is adsorbed. Each fragment is alone in its cell on a clean face, where a film that grows is crowded and rough. Energies are electronic, with no zero-point energy unless they say so. The slab is Al32Rh32, with its lowest 32 atoms held, in a cell of 1.01 nm² by 25 Å, with a dipole correction. Its k-mesh is 2×2 shifted for structures and 3×3 for energies, which are extrapolated from a Gaussian smearing of 0.2 eV. Each energy had a search for lower electronic states. rev-vdW-DF2's also tested for a magnet, and the other methods have spin only where it found one. Free molecules and solids were relaxed in rev-vdW-DF2 too, in cells and meshes of their own, and each method has one cutoff for them and the slab. Atoms count as bonded within 1.22 times the sum of their covalent radii plus 0.1 Å, and hollows of different stacking aren't told apart. Wavenumbers are with the slab held still, so by the reduced mass the stretch of a bond to one of its atoms is too low, by up to about half where that atom is much the lighter.", "search": "The learned potential PET-MAD relaxed 112 starts, which were made by docking it at random sites. It then tried 64 changes to the lowest. Another learned potential relaxed 144 more starts. DFT relaxed 2 of the proposed structures.", "known_errors": ["Against 9 binding energies of H, O and small molecules on Ru, Rh and Ir, derived from measurements, the mean absolute error was 0.33 eV (29% of the mean size) in rev-vdW-DF2, 0.49 (43%) in r²SCAN+rVV10, 0.33 (29%) in optB88-vdW and 0.29 (25%) in RPBE. In rev-vdW-DF2, all of them were too strong. RPBE's error is mostly that of NH₃ and two alkanes, which it binds too weakly or not at all. In rev-vdW-DF2, 7 differences between them of over 0.2 eV (0.61 on average) were 25% off, and 100% had the right sign. So rev-vdW-DF2 missed our pass mark (0.2 eV and 25%, with differences under 50% off and 85% right in sign). Trends between faces are barely tested. No measured case had a halogen, a precursor or a large ligand, or was on Mo or a compound.", "In all 26 whole reactions that were checked against tabulated enthalpies (of metal halides, carbonyls and RuO₄), all four methods put the way from the gaseous precursor to the film too far uphill, by a mean 1.6 to 1.9 eV a molecule (47% to 57% of the mean size). Their spread doesn't show this error, and how it's shared among the steps is unknown.", "A random 75 early fragments were searched again, about three times as hard and from another seed. In rev-vdW-DF2 that found a state over 0.1 eV lower (3% of a mean formation energy) in 6 of them, by at most 0.8 eV. The larger ones among them had had about 50 to 65 starts on PET-MAD, where later ones have 112."], "first_starts_that_became_something_else_on_PET-MAD": {"Al(N(CH3)2)* + H*": 27}, "formation_energy_eV": {"reaction": "Al(solid) + 2 CH4(g) + NH3(g) → AlH(N(CH3)2)* + 2 H2(g)", "rev-vdW-DF2": -0.45, "r²SCAN+rVV10": -0.45, "optB88-vdW": -0.55, "RPBE": 0.48, "range": "1.03 eV, 213% of their mean size (0.10 eV without RPBE)", "signs": "differ, but only by RPBE's"}, "in_rev-vdW-DF2": {"bonded": "Al to 2 Al and 2 Rh; H to 1 Rh", "bonds_to_the_slab_Å": {"Al1–Rh(s)": [2.4, 2.48], "Al1–Al(s)": [2.91, 2.91], "H11–Rh(s)": [1.65]}, "own_bonds_Å": {"Al1–N6": 1.78, "C2–N6": 1.46, "N6–C7": 1.45, "Al1–H11": 2.01}, "bader_charge_e": 0.89, "bader_charges_e": {"Al1": 1.93, "C2": 0.35, "N6": -1.43, "C7": 0.36}, "work_function_eV": {"clean": 5.05, "with_it": 4.51}, "d_band_centre_of_the_bonded_atoms_when_clean_eV": -1.61, "largest_move_of_a_slab_atom_Å": 0.18, "wavenumbers_cm-1": "13 44 52 136 146 181 195 228 236 275 288 383 592 660 979 1053 1074 1122 1152 1262 1397 1421 1422 1431 1448 1468 1741 2872 2876 2906 2916 2987 2994", "structure_Å": "Al1 0.00 0.00 1.85; C2 -0.77 -1.09 4.35; H3 -1.25 -1.79 3.64; H4 -1.55 -0.66 4.99; H5 -0.09 -1.68 5.00; N6 -0.04 -0.05 3.63; C7 0.62 0.89 4.52; H8 -0.12 1.40 5.18; H9 1.16 1.66 3.95; H10 1.34 0.38 5.18; H11 1.15 1.63 1.60; Al(s) -1.74 1.33 -0.06; Al(s) 1.84 -1.20 -0.06; Rh(s) 0.94 1.33 -0.01; Rh(s) -0.79 -1.11 -0.12"}, "run_times": ["a search for a fragment's poses with the learned potential PET-MAD (75 atoms): 676 s on 16 vCPUs (Intel Xeon).", "relaxations with a learned potential, and not DFT (75 atoms): 37 s on one shared H100.", "rev-vdW-DF2 relaxation of a slab, 3 runs (64 to 75 atoms): 21 to 178 s each on 16 vCPUs (AMD EPYC).", "rev-vdW-DF2 single point on a slab, with a search for lower electronic states, 3 runs (64 to 75 atoms): 12 to 153 s each on 16 vCPUs (AMD EPYC).", "r²SCAN+rVV10 single point on a slab, with a search for lower electronic states, 2 runs (64 to 75 atoms): 72 to 190 s each on 16 vCPUs (AMD EPYC).", "optB88-vdW single point on a slab, with a search for lower electronic states, 2 runs (64 to 75 atoms): 21 to 33 s each on 16 vCPUs (AMD EPYC).", "RPBE single point on a slab, with a search for lower electronic states, 2 runs (64 to 75 atoms): 18 to 26 s each on 16 vCPUs (AMD EPYC).", "rev-vdW-DF2 force constants of an adsorbate by finite differences in the DFT code, 2 runs (75 atoms): 255 to 340 s each on 16 vCPUs (AMD EPYC)."]}